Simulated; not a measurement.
{"formula": "Nb3Si0.5B1.5", "space_group": "P4/mbm", "property": "random alloy", "of": {"alloy": "Nb3(Si1-xBx)2", "x": 0.75}, "method": {"name": "r²SCAN on a special quasirandom cell of 60 atoms, at 0 K and without the entropy of mixing", "program": "The DFT code, and icet 4.0 for the arrangement", "known_error": "We have no test on such alloys, and in our tests on eight alloys of two metals, the mixing energy missed the measured or fitted one by 17 meV per atom on average, and by 48 in Cu–Au."}, "notes": ["Neither end member was found to have moments, and the cell was calculated without spin."], "structure": {"cell": {"a": 6.347, "c": 3.355}, "sites": [["Nb", "2a", 0, 0, 0], ["Nb", "4h", 0.1775, 0.6775, 0.5], [{"Si": 0.25, "B": 0.75}, "4g", 0.3887, 0.8887, 0]], "relaxed_in": "r²SCAN", "starting_structure": "one between the relaxed Nb3Si2 and Nb3B2, both begun in the structure of Nb3Si2, which is a calculated one from the Materials Project"}, "values": {"mixing_energy_meV_per_atom": 34.4, "interaction_parameter_eV_per_shared_site": 0.459, "formation_energy_eV_per_atom": -0.676, "density_g_per_cm3": 7.59, "volume_Å3_per_atom": 13.51, "volume_above_vegards_law_percent": 0.5, "mean_nearest_neighbour_distances_Å": {"Si–Si": 2.25, "Si–B": 2.11, "B–B": 1.9}}, "ground_state": {"method": "r²SCAN", "program": "dft", "energy_above_hull_meV_per_atom": 76}, "notes_on_the_results": {"notes": ["Among measured and predicted phases the hull is of Nb5SiB2 (I4/mcm) and NbB (Cmcm), and lies 42 meV per atom below the end members in this structure, from which the mixing energy is taken.", "The mixing energy takes the end members on the cell's own k-points, and would be 34.5 meV per atom with them on their usual meshes. In our tests on small cells of metals, the k-points left errors of up to 4 meV per atom in the mixing energy.", "The distances are means over each shared site's nearest atom.", "The structure is the supercell's average, in Nb3Si2's symmetry, and the atoms lie up to 0.15 Å from its sites. A learned potential took the relaxation's first steps, and DFT finished it.", "The formation energy is relative to bcc Nb, α-rhombohedral B and diamond Si."]}, "run_times": {"this_property": ["r²SCAN single point, 9 runs: from 6 s (10 atoms, 192 k-points, light settings) to 21 s (20 atoms, 96 k-points, spin-polarised, light settings) on 4 vCPUs (AMD EPYC), summing to 1.9 min.", "r²SCAN single point, 2 runs (20 atoms, 96 k-points, spin-polarised, light settings): 9 to 11 s each on 16 vCPUs (AMD EPYC).", "r²SCAN relaxation (10 atoms, 224 k-points, 6 steps): 16 s on 4 vCPUs (AMD EPYC).", "r²SCAN single point with band energies (10 atoms, 256 k-points, bands at 158 k-points): 9 s on 16 vCPUs (AMD EPYC).", "The learned potential PET-MAD, first guess at the structure, which DFT may not use (10 atoms): 9 s on 4 vCPUs (AMD EPYC).", "r²SCAN single point, 12 runs: from 6 s (10 atoms, 252 k-points, light settings) to 22 s (20 atoms, 128 k-points, spin-polarised, light settings) on 4 vCPUs (AMD EPYC), summing to 2.1 min.", "r²SCAN single point, 5 runs: from 10 s (20 atoms, 160 k-points, spin-polarised, light settings) to 2.6 min (60 atoms, 140 k-points) on 16 vCPUs (AMD EPYC), summing to 3.8 min.", "r²SCAN relaxation, 2 runs (10 atoms): 9 s (300 k-points, 5 steps) and 10 s (108 k-points, 7 steps) on 4 vCPUs (AMD EPYC).", "r²SCAN relaxation (60 atoms, 48 k-points, 5 steps): 1.8 min on 16 vCPUs (AMD EPYC).", "r²SCAN single point with band energies (10 atoms, 350 k-points, bands at 183 k-points): 7 s on 16 vCPUs (AMD EPYC).", "The learned potential PET-MAD, relaxations of the shaken end members, with the choice of their supercell (60 atoms): 23 s on 4 vCPUs (Intel Xeon).", "icet and the learned potential PET-MAD, search for a special quasirandom structure, and its relaxation to start DFT from (60 atoms): 33 s on 4 vCPUs (Intel Xeon).", "Together these used 2.0 vCPU-hours.", "Its runs, timed or not, include those on its pure end members."]}}